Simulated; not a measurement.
{"property": "capture of carriers at a defect's level", "host": "4H-SiC", "formula": "SiC", "space_group": "P6_3mc", "defect": "Al on a site of C", "symbol": "Al_C", "level": "(+2/+1)", "lies_on": "the quasi-cubic site of C", "series": ["Capture at the levels of Al_C in 4H-SiC", "Capture at the (+2/+1) level of Al_C in 4H-SiC, alone and with a neighbouring defect", "Capture at the (+2/+1) level of defects on a site of C in 4H-SiC", "Capture at the (+2/+1) level of Al on a group-IV site, in several hosts"], "method": "Every value is calculated by DFT, and not measured, in our plane-wave PAW DFT code. Each is under its method's name: the screened hybrid HSE06; DD-r²SCAN, which is r²SCAN with a share of 1/ε∞ = 0.151 of unscreened exact exchange; the middle-range hybrid HISS; or plain r²SCAN, whose gap is too narrow. The cell has 160 sites, on r²SCAN's lattice, with a shifted 2×2×2 k-mesh and smooth cutoffs centred on 390 eV (HSE06, DD-r²SCAN, HISS and r²SCAN). Each charge's start came from a search of many sites, shapes and spins in r²SCAN and HSE06. HSE06 relaxed those starts. To find two states that a downhill path joins, one charge's structure is then given the other charge and relaxed. Each method relaxed both states at those spins, and followed each along the line through the minima, with closed shells kept unpolarised. Lower electronic states were searched for at both minima's structures, and not at the other points. The points take a looser SCF tolerance than the default, which moved a test's energy by under 0.2 meV. Where the carrier leaves its orbital on the defect, the difference of the two curves is extended as a straight line. Levels have Kumagai and Oba's correction (Phys. Rev. B 89, 195205), and count from that method's own band edges. The ions beyond the cell are added, as a second vibration that a point charge displaces, to the relaxation energies, Huang–Rhys factors, light, barriers and cross-sections. Cross-sections follow Alkauskas, Yan and Van de Walle (Phys. Rev. B 90, 075202), on each method's anharmonic curves. All take HSE06's electron–phonon coupling with the bands within 26 meV of the edge, uncorrected for the cell's charge, and a point charge's Sommerfeld factor at HSE06's harmonic mean mass. That analysis is by our own code. There is no spin–orbit coupling, dispersion term, vibrational entropy or narrowing of the gap by vibrations.", "lab_check": {"result": "This kind missed most of the marks that were set before it was compared with measurements. Only its levels passed. The figures are HSE06's, mostly for Si, Ge and GaN, and no gate oxide or silicon nitride was checked.", "levels": "Passed in HSE06 and DD-r²SCAN, and missed in the other two. 55 of 57 were found, and missed by 0.13 eV on average (10% of the gap), and by up to 0.67. DD-r²SCAN's missed by 0.13, HISS's by 0.18 and r²SCAN's by 0.28. Differences within a host missed by 0.14 eV, which is 90% of their mean size, though those over 0.2 eV had the right sign in 93% of pairs. The only three in oxides (Ga₂O₃ and ZnO) were all about 0.4 eV too shallow (34 to 71% of their depth). HSE06's gaps of GaN and AlN are 8% too narrow, and the other hybrids' 5 to 16% too wide. Oxides' gaps may be further off.", "relaxation_energies": "Missed. 20 were too large by 0.17 eV on average (53% of the measured mean), as an offset and not a factor, and the other hybrids' were larger still. In GaN about 0.07 eV of that comes from how the measured ones are defined. Changes within a host were good to 28%, and those over 0.1 eV had the right sign in 96% of pairs. Ten phonon energies were 37% too low, largely as they leave out the ions beyond the cell.", "light": "Missed. All 16 energies were too low, by 0.45 eV on average (17%; DD-r²SCAN's missed by 12% and HISS's by 11%) and by up to 1.3 in ZnO, though changes over 0.2 eV within a host all had the right sign. Ten widths in GaN were within 11% on average, but their order was unreliable.", "cross_sections": "Missed badly. 30 of 44 got a value. The 16 that release under three times their relaxation energy were off by a median factor of 10, and by up to 10⁵. The other 14 were off by a median factor of about 6,000, and by up to 10¹⁰ or more, nearly all too low, as were all 7 at attractive centres.", "barriers": "Missed. The cross-sections' own had a value for only 11, which missed by 0.02 eV on average, or as much as their size. Of the 16 classical barriers on the curves, 8 were under 0.1 eV, and the rest were 0.12 to 2.3 eV. So a high barrier or a small cross-section here doesn't show that the real capture is slow."}, "known_error": "A random sample, of 69 levels of 25 defects, was repeated in HSE06 in a cell about twice as large, at one k-point. In gaps over 2 eV the levels moved by 0.3% of the gap on average, the relaxation energies by 1.5% of their mean and the barriers by 5% of theirs. In narrower gaps those were 1.3%, 7% and 27%, the last mostly in a few cases. Cross-sections typically moved under twofold, but at worst by over 10⁵ (in Ge). By the later, fuller set of those repeats, about one in nine distances between the minima, and one in seven Huang–Rhys factors, moved by 10% or more. Searching 26 crossings in all coordinates changed their barriers by about 20% of their mean, and lowered 5 by over 0.1 eV. In a small cell, VASP's HSE06 repeated 172 sums of the two relaxation energies to 0.3% of their mean in the wider gaps, and to 0.5% in the narrower. In one more it ended in another electronic state, and was 55% higher. A barrier that rests on an extended curve is rough. Searching 47 defects again, with three times the random moves, found a state that was over 0.1 eV lower at 5 of their 154 stable charges (3%), all in oxides.", "definitions": "Q is the mass-weighted distance along the straight line from the higher charge's minimum (x = 0) to the lower's (x = 1). A charge's relaxation energy is its energy at the other's structure above its own minimum. Its phonon energy is from the cell's curvature along Q about that minimum, and its Huang–Rhys factor counts the phonons in its relaxation. A barrier on the curves is the least classical energy at which the two states meet, with the carrier at its band's edge. Tunnelling or a crossing off the line can make a real activation energy far lower, and a repulsive centre's field adds to it. Marcus's is (released − λ)²/4λ, for the mean relaxation energy λ, where the two are within twofold. A capture is inverted if it releases more than the final charge's relaxation energy. Light's energies are vertical ones, between the level and that band's edge. They're given where they lie in the gap and both charges keep the carrier on the defect, and don't show that it glows. A width is at half height, for a Gaussian. It takes one vibration along the line for all those in the cell, and so is narrower than they would give wherever soft and stiff ones both take part. A cross-section is for direct capture by many phonons alone, into one final structure, and is the coefficient over √(3kT/m), with the density-of-states mass. It leaves out capture through excited or hydrogen-like states, other vibrations, Auger capture and light, so a real one can be far larger. The carrier is taken to be in its band, though many oxides trap holes by themselves. A host's atom between the sites, with an empty site beside it, has sometimes just swung aside by about 1 Å, with its bonds whole. A small v is a vacancy.", "notes_with_values_in_HSE06_unless_they_name_another_method": ["Some of these results are doubtful; see the notes after them."], "band_gap_eV": {"HSE06": 3.14, "DD-r²SCAN": 3.5, "HISS": 3.68, "r²SCAN": 2.61}, "level_above_valence_band_eV": {"HSE06": 1.04, "DD-r²SCAN": 1.12, "HISS": 1.25, "r²SCAN": 0.63}, "distance_between_the_minima_u½Å": {"HSE06": 4.07, "DD-r²SCAN": 4.04, "HISS": 4.04, "r²SCAN": 4.06}, "longest_move_of_an_atom_Å": {"HSE06": 0.54, "DD-r²SCAN": 0.54, "HISS": 0.54, "r²SCAN": 0.54}, "part_of_each_relaxation_energy_from_ions_beyond_the_cell_eV": 0.09, "states": [{"charge": 2, "net_spin_μB": 1, "structure_in_HSE06": "One Si lies between the sites, with 4 C at 1.83 to 1.99 Å, 1 Al at 2.39 Å and 3 Si at 2.46 to 2.47 Å. One Al lies 0.53 Å from a 4-fold site of C, with 4 Si at 2.26 to 2.39 Å and 3 C at 2.63 to 2.79 Å. A 4-fold site of Si is empty, 1.02 Å from the Si and 1.37 Å from the Al. Those two atoms are 2.39 Å apart.", "relaxation_is_a_rough_one_from_an_extended_curve_in": "HSE06, DD-r²SCAN, HISS and r²SCAN", "relaxation_energy_eV": {"HSE06": 0.99, "DD-r²SCAN": 1.01, "HISS": 1.11, "r²SCAN": 0.65}, "phonon_energy_meV": {"HSE06": 35, "DD-r²SCAN": 36, "HISS": 37, "r²SCAN": 34}, "Huang_Rhys_factor": {"HSE06": 26.0, "DD-r²SCAN": 27.0, "HISS": 29.0, "r²SCAN": 17.0}}, {"charge": 1, "net_spin_μB": 2, "structure_in_HSE06": "One Al lies on a 4-fold site of C, with 4 Si at 2.20 to 2.28 Å.", "relaxation_energy_eV": {"HSE06": 1.05, "DD-r²SCAN": 1.08, "HISS": 1.2, "r²SCAN": 0.99}, "phonon_energy_meV": {"HSE06": 27, "DD-r²SCAN": 27, "HISS": 30, "r²SCAN": 26}, "Huang_Rhys_factor": {"HSE06": 36.0, "DD-r²SCAN": 37.0, "HISS": 38.0, "r²SCAN": 35.0}}], "electron_capture": {"reaction": "Al_C(+2) + e⁻ → Al_C(+1)", "centre": "attractive", "energy_released_eV": {"HSE06": 2.1, "DD-r²SCAN": 2.38, "HISS": 2.43, "r²SCAN": 1.98}, "barrier_rests_on_an_extended_curve_in": "HSE06, DD-r²SCAN and r²SCAN", "barrier_on_the_curves_eV": {"HSE06": "0.7 to 1.3, by where the extension begins", "DD-r²SCAN": "1.1 to 2.0, by where the extension begins", "r²SCAN": "0.7 to 1.2, by where the extension begins"}, "Marcus's_barrier_eV": {"HSE06": 0.29, "DD-r²SCAN": 0.43, "HISS": 0.35, "r²SCAN": 0.41}, "emitted_light_eV": {"HSE06": 1.05, "DD-r²SCAN": 1.3, "HISS": 1.23, "r²SCAN": 0.99}, "its_width_at_0_K_eV": {"HSE06": 0.35, "DD-r²SCAN": 0.36, "HISS": 0.38, "r²SCAN": 0.35}, "doubts_on_the_cross_section": "An attractive centre often captures much faster through its hydrogen-like states.", "direct_multiphonon_cross_section_at_300_K_cm²": {"HISS": 4e-20}, "in_HSE06": {"coupling_eV_per_u½Å": 0.089, "coupling_taken_at": "Al_C(+2)", "Sommerfeld_factor_at_300_K": 19.0}}, "hole_capture": {"reaction": "Al_C(+1) + h⁺ → Al_C(+2)", "centre": "repulsive", "energy_released_eV": {"HSE06": 1.04, "DD-r²SCAN": 1.12, "HISS": 1.25, "r²SCAN": 0.63}, "barrier_rests_on_an_extended_curve_in": "HSE06, DD-r²SCAN, HISS and r²SCAN", "barrier_on_the_curves_eV": {"HSE06": 0.0, "DD-r²SCAN": 0.0, "HISS": 0.0, "r²SCAN": 0.0}, "Marcus's_barrier_eV": {"HSE06": 0.0, "DD-r²SCAN": 0.0, "HISS": 0.0, "r²SCAN": 0.01}, "absorbed_light_that_frees_the_carrier_eV": {"HSE06": 2.09, "DD-r²SCAN": 2.2, "HISS": 2.45, "r²SCAN": 1.61}, "doubts_on_the_cross_section": "The coupling along the line is very weak, as it is where symmetry forbids it, so other vibrations, or a band just past the edge, may carry the capture.", "direct_multiphonon_cross_section_at_300_K_cm²": {"HSE06": 9.3e-19, "DD-r²SCAN": 7.4e-19, "HISS": 7.7e-19, "r²SCAN": 1.4e-18}, "its_range_among_the_hybrids_in_decades": 0.1, "in_HSE06": {"coupling_eV_per_u½Å": 0.0024, "coupling_taken_at": "Al_C(+2)", "Sommerfeld_factor_at_300_K": 0.0028, "coefficient_at_300_K_cm³_per_s": 8.5e-12, "cross_section_cm²": {"150 K": 1.8e-19, "450 K": 1.8e-18}, "its_activation_energy_near_300_K_eV": 0.05}}, "agreement_between_methods": {"the_level_lies": {"in the gap's lower half": "HSE06, DD-r²SCAN, HISS and r²SCAN"}, "the_electron's_capture_is": {"inverted": "HSE06, DD-r²SCAN, HISS and r²SCAN"}, "the_hole's_capture_is": {"inverted": "HSE06, DD-r²SCAN and HISS", "not inverted": "r²SCAN"}, "range_of_λ_among_the_hybrids_as_percent_of_its_mean": 13}, "atoms_in_HSE06": {"orbital_that_takes_the_carrier": "By Löwdin's projections at x = 0.4 and one k-point, which can make like atoms differ, it has 32% on Al1 (mostly p), 17% on Si1 (mostly p), 6% on C3 (mostly p), 6% on C2 (mostly p) and 6% on C1 (mostly p), and 4% on the half of the atoms that is furthest from the defect.", "bonds_and_near_distances_that_change_most_Å_from_+2_to_+1": ["Si1–C4 1.987 → 2.669", "Si1–Si6 2.470 → 2.791", "Si7–Si1 2.470 → 2.791", "Si5–Si1 2.465 → 2.783", "Si8–C4 2.031 → 1.911", "Si1–Al1 2.390 → 2.279"], "columns": "atom | place at x = 0, in Å from the defect's middle | move to x = 1, in Å | moments at x = 0 and 1, in μB | Bader charges likewise", "nearest_atoms": ["Si1 | -0.05 -0.02 -1.14 | 0.01 0.00 0.54 | 0.01 0.25 | 2.78 1.98", "Al1 | 0.07 0.03 1.25 | -0.04 -0.01 0.43 | 0.20 0.43 | 1.96 1.85", "C1 | -1.60 -0.92 -0.77 | -0.02 -0.01 -0.05 | 0.00 0.05 | -2.87 -2.85", "C2 | -0.02 1.77 -0.73 | 0.00 0.04 -0.07 | 0.01 0.06 | -2.88 -2.83", "C3 | 1.52 -0.90 -0.73 | 0.04 -0.02 -0.07 | 0.01 0.06 | -2.88 -2.83", "C4 | -0.03 -0.01 -3.12 | 0.01 0.00 -0.14 | 0.00 0.00 | -2.92 -2.85", "Si2 | 1.74 1.01 2.43 | 0.07 0.03 0.06 | 0.02 0.03 | 1.52 1.50", "Si3 | -0.07 -1.99 2.44 | 0.00 -0.11 0.06 | 0.17 0.20 | 1.79 1.81", "Si4 | -1.76 0.94 2.44 | -0.09 0.05 0.05 | 0.18 0.20 | 1.82 1.79", "Si5 | -1.70 -0.98 -2.70 | 0.09 0.05 -0.01 | 0.00 0.02 | 2.84 2.86", "Si6 | -0.02 1.90 -2.69 | 0.00 -0.09 -0.01 | 0.00 0.02 | 2.83 2.85", "Si7 | 1.63 -0.96 -2.69 | -0.08 0.04 -0.01 | 0.00 0.02 | 2.83 2.85", "Si8 | -0.03 -0.01 -5.15 | 0.00 0.00 -0.02 | 0.00 0.00 | 2.83 2.86"]}, "curves_in_HSE06": {"columns": "x | Q in u½Å | the cell's energy in eV above its own minimum, of Al_C(+2) | of Al_C(+1). Brackets mark a point that the curve leaves out, as one charge's electrons are changing their state there or before it, and a dash one that wasn't obtained.", "points": ["-0.70 | -2.83 | 2.676 | (4.257)", "-0.56 | -2.29 | 1.461 | (3.020)", "-0.41 | -1.66 | 0.638 | (2.123)", "-0.29 | -1.18 | 0.278 | (1.661)", "0.00 | 0.00 | 0.000 | 0.961", "0.20 | 0.81 | 0.075 | 0.647", "0.40 | 1.63 | 0.239 | 0.396", "0.60 | 2.44 | 0.426 | 0.195", "0.80 | 3.25 | (0.561) | 0.054", "1.00 | 4.07 | (0.614) | 0.000", "1.33 | 5.41 | (0.911) | 0.178", "1.61 | 6.54 | (1.336) | 0.593", "1.91 | 7.79 | – | 1.494", "2.16 | 8.78 | – | 2.596"]}, "host_crystal": {"primitive_cell_Å": ["3.0779 0.0000 0.0000", "-1.5390 2.6655 0.0000", "0.0000 0.0000 10.0772"], "supercell_matrix": [[0, 4, 0], [2, -1, -1], [-5, -2, 0]], "nearest_image_Å": 12.3, "means_over_directions_in_r²SCAN": {"optical_permittivity": 6.64, "static_permittivity": 10.0, "mean_longitudinal_optical_phonon_meV": 121}, "masses_of_one_band_and_valley_in_HSE06": {"electron": {"density_of_states": 0.35, "harmonic_mean": 0.34}, "hole": {"density_of_states": 1.6, "harmonic_mean": 0.68}}}, "notes_on_the_results": {"notes_with_values_in_HSE06_unless_they_name_another_method": ["The search for starts, in HSE06 or r²SCAN, met a state well under its own lowest Al_C(+2), at this charge or another, in which the host had rearranged further or another defect had formed. That state wasn't taken as a start.", "At the other charge's structure Al_C(+2) has a lower electronic state than the one whose values are given: by 0.11 eV in r²SCAN (net spin 3 μB).", "This Al_C(+1) lies 0.03 eV above the lowest that was found at that charge, which lies on the hexagonal site of C. The level between the two charges' lowest states, which needs a change of site, is at 1.01 eV from the valence band's edge.", "The search for starts, in HSE06 or r²SCAN, met a state well under its own lowest Al_C(+1), at this charge or another, in which the host had rearranged further or another defect had formed. That state wasn't taken as a start.", "In the search for starts Al_C(+1) had another spin within 0.1 eV, so its spin is undecided.", "At the other charge's structure Al_C(+1) has a lower electronic state than the one whose values are given: by 0.61 eV in HSE06 (net spin 0 μB) and 0.47 eV in r²SCAN (net spin 0 μB).", "In HSE06, DD-r²SCAN and r²SCAN the range of the electron's barrier includes an extension from a point at which two orbitals seem to mix, which tends to be too high.", "In HSE06 the curves leave out one or more points at or between the minima, from where the energy or slope breaks from their trend, so barriers beyond that are less sure.", "In DD-r²SCAN and HISS Al_C(+2) changes its electronic state on the way to the valence band, probably as its remaining electron hops to the carrier's atom. Its curve is extended from before that change.", "In r²SCAN the carrier changes its orbital on the defect between the minima. The curves keep to one orbital, so barriers beyond that change are less sure."]}, "run_times": ["HSE06 relaxation and search for lower electronic states in our DFT code, 3 runs (160 atoms): 32 to 35 s each on one H100.", "HSE06 in our DFT code: both charges' relaxations, the points of both curves, and the searches for lower electronic states (160 atoms): 255 s on one H100.", "HSE06 relaxation of the perfect supercell, and band edges in the primitive cell, in our DFT code (160 atoms): 12 s on one H200.", "HSE06 electron–phonon couplings with the band edges in our DFT code (160 atoms): 125 s on one H100.", "DD-r²SCAN in our DFT code: both charges' relaxations, the points of both curves, and the searches for lower electronic states (160 atoms): 352 s on one H100.", "DD-r²SCAN relaxation of the perfect supercell, and band edges in the primitive cell, in our DFT code (160 atoms): 15 s on one H100.", "HISS in our DFT code: both charges' relaxations, the points of both curves, and the searches for lower electronic states (160 atoms): 493 s on one H100.", "HISS relaxation of the perfect supercell, and band edges in the primitive cell, in our DFT code (160 atoms): 33 s on one H200.", "r²SCAN in our DFT code: both charges' relaxations, the points of both curves, and the searches for lower electronic states (160 atoms): 868 s on 32 vCPUs (AMD EPYC).", "r²SCAN relaxation of the perfect supercell, and band edges in the primitive cell, in our DFT code (160 atoms): 17 s on 32 vCPUs (AMD EPYC)."]}